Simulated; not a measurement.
{"property": "how strain changes a hop's barrier", "host": "silicon", "formula": "Si", "defect": "Sb on a site of Si paired with a vacancy of Si", "symbol": "Sb_Si–v_Si", "method": "Plane-wave PAW DFT, in a supercell of 256 sites with one k-point away from Γ, Gaussian smearing of 0.01 eV and no symmetry, at 0 K and without vibrations, dispersion or spin–orbit coupling. The starts are the lowest form and the highest saddle of the lowest path for long-range travel that a search with elastic bands had found in r²SCAN, without strain and with an older build. That path keeps the vacancy within 4.6 Å of the guest. r²SCAN relaxed the atoms to 0.005 eV/Å without strain, and to 0.01 at each strain of the series. The saddle, to twice those forces, came from a minimum-mode search that tested its curvature and order once but not its ends, and was mostly followed by relaxations across that mode and our own Newton steps along it. HSE06 and PBEsol each moved the atoms again, without strain. Each method has its own lattice and elastic constants, and its cutoff's middle is 450 eV in r²SCAN, 390 eV in HSE06 and 390 eV in PBEsol. Each relaxed cell was searched for lower electronic states. A strained one starts from the unstrained structure and magnetic order, so another form may come lower under strain. Dipoles come from the stress less the perfect supercell's, averaged over the defect's own symmetry. Charged formation energies have Kumagai and Oba's correction, with r²SCAN's static permittivity and its slope in the strain. Their dipoles take the band edge's own slope, in place of the program's estimated offset. A barrier is a plain difference of energies.", "known_error": "This kind missed its check against measurements. The main methods missed five measured migration volumes, all small, by 93% of their mean size on average. Only one was in a host with a gap, germanium, where r²SCAN has the right sign but over twice the size. No saddle's anisotropy was checked. A migration volume can depend on the supercell's size, mostly in oxides and Ge. In r²SCAN a larger supercell changed 13 of 77 migration volumes by over 10% and 0.5 Å³, with a median of 19% among those. Ten of them were among the 32 in oxides, and two among the five in Ge.", "definitions": "Strain and stress are positive in tension. The conventional cell's a lies along x and its b in the plane of x and y, and tensors are listed as xx, yy, zz, yz, xz and xy. The elastic dipole is minus the formation energy's slope in the strain, with the atoms' chemical potentials fixed. The relaxation volume is that energy's slope in the pressure, where 1 Å³ is 6.24 meV/GPa. It's the crystal's change of volume at a fixed number of sites. An atom's listed neighbours are only its nearest, and may leave out bonds that are over about a tenth longer. So these volumes and the series leave out the new site that a vacancy's atom may take elsewhere, which its formation volume and enthalpy would include. A charged defect's values depend on where its electrons go, and have the Fermi level tied to the valence band's top unless they name the conduction band. Where a strain splits either edge, dipoles and slopes take its mean. The barrier is the saddle's energy over the lowest form's, which needn't lie beside it, and leaves out the defect's formation. The migration dipole is the saddle's less the mean over the lowest form's orientations, and a positive migration volume means that pressure raises the barrier. Under biaxial strain the crystal is a film on the named plane with a free face, and under uniaxial stress a bar along the named direction with free sides, both by linear elasticity. Slopes are for the printed orientation under each equivalent plane or direction. The series takes at each sign the one that lowers the energy most, as if the defect could turn, and does so for the form and the saddle separately, so it gives the easiest copy of this hop, which needn't be enough for long-range travel. The barrier's slopes hold only while a strain splits the lowest form's orientations by less than kT.", "notes": ["Another form lay within 0.15 eV of the lowest, and could fall below it under strain.", "Another path's top lay within 0.15 eV of this saddle, and could come lower under strain.", "This charge needn't be the stable one at a given Fermi level.", "At a uniaxial strain of -1% in r²SCAN, the saddle may have changed its form, as an atom moved 0.36 Å."], "host_crystal": {"space_group": "Fd-3m", "a_b_c_Å": {"r²SCAN": [5.444, 5.444, 5.444], "HSE06": [5.439, 5.439, 5.439], "PBEsol": [5.432, 5.432, 5.432]}, "volume_per_atom_Å3": {"r²SCAN": 20.17, "HSE06": 20.11, "PBEsol": 20.04}, "bulk_modulus_GPa": {"r²SCAN": 97, "HSE06": 98, "PBEsol": 94}, "elastic_constants_in_r²SCAN_GPa": {"C11": 168, "C12": 61, "C44": 81}, "band_gap_eV": {"r²SCAN": 0.77, "HSE06": 1.14, "PBEsol": 0.47}, "gap_under_pressure_meV_per_GPa": {"r²SCAN": -17.7, "HSE06": -17.8, "PBEsol": -18.8}}, "lowest_form": {"charge": -1, "net_spin_μB": 0, "structure_in_r²SCAN": {"point_group_within_0.04_Å": "-3m", "in_words": "One Sb lies between the sites, with 6 Si at 2.83 Å. A site of Si, which in the perfect crystal has 4 neighbours at a mean 2.36 Å, is empty, with 3 Si at 2.28 Å from its middle. A second has the same distances.", "nearest_atoms_Å": ["Sb 0.00 0.00 0.00", "Si 1.93 -1.93 0.76", "Si -1.93 -0.76 1.93", "Si 0.76 1.93 1.93", "Si -0.77 -1.93 -1.93", "Si 1.93 0.77 -1.93", "Si -1.93 1.93 -0.76"]}, "Bader_charges_and_volumes_in_r²SCAN": "Sb +0.26 e and 25.9 Å³", "elastic_dipole_eV": {"r²SCAN": [-6.6, -6.6, -6.6, -7.5, 7.5, 7.5], "HSE06": [-7.3, -7.3, -7.3, -7.6, 7.6, 7.6], "PBEsol": [-7.4, -7.4, -7.4, -6.9, 6.9, 6.9]}, "relaxation_volume_Å3": {"r²SCAN": -10.9, "HSE06": -12.0, "PBEsol": -12.6}, "relaxation_volume_with_the_Fermi_level_at_the_conduction_band_Å3": {"r²SCAN": -8.1, "HSE06": -9.2, "PBEsol": -9.6}}, "saddle": {"charge": -1, "net_spin_μB": 0, "structure_in_r²SCAN": {"point_group_within_0.04_Å": "m", "in_words": "One Sb has 4 Si at 2.56 to 2.58 Å, and lies on a site of Si, which in the perfect crystal has 4 neighbours at a mean 2.36 Å. A site of Si, which in the perfect crystal has 4 neighbours at a mean 2.36 Å, is empty, with 4 Si at 1.95 to 2.01 Å from its middle. The host's other largest moves are Si by 0.48 Å, Si by 0.48 Å, Si by 0.40 Å and Si by 0.40 Å.", "nearest_atoms_Å": ["Sb 0.67 0.67 -1.99", "Si 0.51 -1.92 1.06", "Si -1.92 0.51 1.06", "Si 0.55 0.55 3.00", "Si -1.91 -1.91 2.99", "Si -0.79 -0.79 -3.50", "Si 2.06 -0.85 -0.45", "Si -0.85 2.06 -0.45", "Si 2.14 2.14 -3.52"]}, "Bader_charges_and_volumes_in_r²SCAN": "Sb -0.39 e and 30.5 Å³", "elastic_dipole_eV": {"r²SCAN": [-3.3, -3.3, -16.0, -0.2, -0.2, 0.0], "HSE06": [-4.8, -4.8, -17.9, -0.3, -0.3, 0.0], "PBEsol": [-7.3, -7.3, -18.9, -0.5, -0.5, 0.1]}, "relaxation_volume_Å3": {"r²SCAN": -12.5, "HSE06": -14.9, "PBEsol": -19.1}, "relaxation_volume_with_the_Fermi_level_at_the_conduction_band_Å3": {"r²SCAN": -9.7, "HSE06": -12.1, "PBEsol": -16.1}}, "hop": {"largest_moves_between_its_ends": "Si by (-1.2, 1.4, -1.1) Å, Si by (0.9, 1.3, -1.3) Å and Si by (-0.7, -0.7, -0.6) Å", "barrier_eV": {"r²SCAN": 1.25, "HSE06": 1.2, "PBEsol": 0.93}, "migration_dipole_eV": {"r²SCAN": [3.3, 3.3, -9.4, -0.2, -0.2, 0.0], "HSE06": [2.6, 2.6, -10.5, -0.3, -0.3, 0.0], "PBEsol": [0.1, 0.1, -11.5, -0.5, -0.5, 0.1]}, "migration_volume_Å3": {"r²SCAN": -1.6, "HSE06": -2.9, "PBEsol": -6.5}, "slopes_of_the_barrier": {"meV_per_%_of_biaxial_strain": {"(0 0 1)": {"r²SCAN": -134, "HSE06": -130, "PBEsol": -93}, "(0 1 0), (1 0 0)": {"r²SCAN": 85, "HSE06": 98, "PBEsol": 115}}, "meV_per_%_of_strain_under_uniaxial_stress": {"[1 1 0], [1 -1 0]": {"r²SCAN": -63, "HSE06": -61, "PBEsol": -43}, "[1 0 -1], [0 1 -1]": {"r²SCAN": 38, "HSE06": 42, "PBEsol": 48}, "[0 1 1], [1 0 1]": {"r²SCAN": 42, "HSE06": 50, "PBEsol": 59}}}, "classical_rates_with_an_assumed_prefactor_of_1e13_per_s": {"at_400_°C": {"log10_of_hops_per_s": {"r²SCAN": 3.6, "HSE06": 4.0, "PBEsol": 6.0}, "factor_at_1_GPa_of_pressure": {"r²SCAN": 1.2, "HSE06": 1.4, "PBEsol": 2.0}, "range_of_the_methods_in_decades": 2.4}, "at_1000_°C": {"log10_of_hops_per_s": {"r²SCAN": 8.0, "HSE06": 8.3, "PBEsol": 9.3}, "factor_at_1_GPa_of_pressure": {"r²SCAN": 1.1, "HSE06": 1.2, "PBEsol": 1.4}, "range_of_the_methods_in_decades": 1.3}}}, "agreement_of_the_methods": "Each of the defect's volumes and slopes has 3 methods. Of the 10 that aren't close to zero, they agree on every sign, and their range is a median 30% of the largest size.", "series_in_r²SCAN": {"hydrostatic_pressure": {"volume_change_%": [-1.5, 0.0, 1.5], "pressure_GPa": [1.5, 0.0, -1.4], "lowest_form": {"mean_distance_from_Sb_to_its_6_nearest_Si_Å": [2.807, 2.829, 2.851], "mean_distance_from_an_empty_site_of_Si_to_its_neighbours_less_any_that_has_left_its_site_Å": [2.258, 2.277, 2.298]}, "saddle": {"mean_distance_from_Sb_to_its_4_nearest_Si_Å": [2.561, 2.572, 2.583], "mean_distance_from_an_empty_site_of_Si_to_its_neighbours_Å": [1.933, 1.98, 2.029]}, "barrier_eV": [1.231, 1.255, 1.26]}, "biaxial_strain_on_(0 0 1)_unless_another_is_named": {"strain_%": [-2.0, -1.0, 0.0, 1.0, 2.0], "stress_GPa": [-3.91, -1.9, 0.0, 1.78, 3.46], "volume_change_per_unit_strain": 1.27, "lowest_form": {"mean_distance_from_Sb_to_its_6_nearest_Si_Å": [2.793, 2.811, 2.829, 2.848, 2.868], "mean_distance_from_an_empty_site_of_Si_to_its_neighbours_less_any_that_has_left_its_site_Å": [2.243, 2.26, 2.277, 2.295, 2.311]}, "saddle": {"plane": ["(0 1 0)", "(0 1 0)", null, "(0 0 1)", "(0 0 1)"], "mean_distance_from_Sb_to_its_4_nearest_Si_Å": [2.553, 2.562, 2.572, 2.581, 2.591], "mean_distance_from_an_empty_site_of_Si_to_its_neighbours_Å": [1.909, 1.942, 1.98, 2.02, 2.061]}, "barrier_eV": [1.069, 1.164, 1.255, 1.128, 1.013]}, "uniaxial_stress_along_[1 1 0]_unless_another_is_named": {"strain_%": [-1.0, 0.0, 1.0], "stress_GPa": [-1.76, 0.0, 1.69], "volume_change_per_unit_strain": 0.59, "lowest_form": {"direction": ["[1 -1 0]", null, "[1 1 0]"], "mean_distance_from_Sb_to_its_6_nearest_Si_Å": [2.82, 2.829, 2.837], "mean_distance_from_an_empty_site_of_Si_to_its_neighbours_less_any_that_has_left_its_site_Å": [2.274, 2.277, 2.29]}, "saddle": {"direction": ["[0 1 1]", null, "[1 1 0]"], "mean_distance_from_Sb_to_its_4_nearest_Si_Å": [2.565, 2.572, 2.576], "mean_distance_from_an_empty_site_of_Si_to_its_neighbours_Å": [1.932, 1.98, 1.998]}, "barrier_eV": [1.343, 1.255, 1.274]}}, "run_times": ["r²SCAN relaxation and search for lower states of the perfect supercell, in the DFT code (256 atoms): 158 s on 16 vCPUs (AMD EPYC).", "r²SCAN relaxation and search for lower states, in the DFT code (255 atoms): 397 s on 16 vCPUs (AMD EPYC).", "r²SCAN relaxations and searches for lower states under strain of the perfect supercell, in the DFT code, 6 runs (256 atoms): 170 to 340 s each on 16 vCPUs (AMD EPYC).", "r²SCAN relaxations and searches for lower states under strain, in the DFT code (255 atoms): 2,426 s on 16 vCPUs (AMD EPYC).", "r²SCAN saddle search and search for lower states, in the DFT code (255 atoms): 1,504 s on 16 vCPUs (AMD EPYC).", "r²SCAN saddle searches and searches for lower states under strain, in the DFT code (255 atoms): 3,259 s on 16 vCPUs (AMD EPYC).", "HSE06 relaxation and search for lower states of the perfect supercell, in the DFT code (256 atoms): 30 s on one H200.", "HSE06 relaxation and search for lower states, in the DFT code (255 atoms): 41 s on one H200.", "HSE06 saddle search and search for lower states, in the DFT code (255 atoms): 46 s on one H200.", "PBEsol relaxation and search for lower states of the perfect supercell, in the DFT code (256 atoms): 60 s on 16 vCPUs (AMD EPYC).", "PBEsol relaxation and search for lower states, in the DFT code (255 atoms): 125 s on 16 vCPUs (AMD EPYC).", "PBEsol saddle search and search for lower states, in the DFT code (255 atoms): 146 s on 16 vCPUs (AMD EPYC)."]}